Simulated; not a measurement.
{"case": "Se in place of Si at the interface of C54-TiSi₂(010) on Si(001)", "method": "The results below are calculated by density functional theory, and not measured. Each follows the name of its functional. The learned potential PET-MAD relaxed 284 starting structures. From its lowest, undistorted sites and displacements of the best, r²SCAN in our DFT code (PAW, 500 eV, Gaussian smearing of 0.1 eV) relaxed 19 to 0.02 eV/Å on a shifted 3×3 k-mesh, and gave the listed sites' values on 5×5. The slab has a dipole correction. Its two ends are held, at the distance that PET-MAD's relaxation or else the clean cell gave, unless r²SCAN's stress across it was over 0.3 GPa and so reset that. HSE06, also in our DFT code, ran on the whole cell at r²SCAN's structures. Its value is its difference from r²SCAN on 3×3, added to r²SCAN's. Taking that on 2×2 instead moves the energies and shifts that are given by up to 0.04 eV. For 5 of HSE06's sites our DFT code warned that a state with a gap or unpaired electrons might lie lower, which wasn't pursued. Band edges are the bulk crystal's in the same functional, placed in the cell by the potential at its atoms. For the lower density, only each region's lowest site, and any undistorted rival of a distorted one, were relaxed again by r²SCAN in a wider cell, with spin where they had it and values on 3×3. The meshes leave a change of under about 0.03 eV between the densities unresolved. A site has spin only where a moment is given. Nothing has spin–orbit coupling.", "check_against_measurements": "This method failed its check against measurements: r²SCAN missed 14 segregation and partition energies at silicides and germanides by 0.46 eV (root mean square), against 0.28 eV for guessing zero, though nearly all of those rest on one study each and about half weren't at equilibrium. Its shifts at the lowest site missed 22 measured changes in the effective barrier, mostly at unknown densities of dopant, by 0.26 eV, against 0.29 eV for guessing no change, and had the right sign for only 11 of the 15 that were 0.1 eV or more. No measurement tested the segregation energy from the semiconductor's interior, which site is lowest, the barriers themselves, or any value in HSE06 or at the lower density.", "numerical_checks": "In 24 cases at contacts, r²SCAN single points in VASP came within 0.08 eV of our DFT code's for one segregation energy each and any shift, and a finer k-mesh moved those by up to 0.04 eV. A longer search found no lower site for that energy but for a form of Se in Si that only a dense sheet can take. A slab thinner by a fifth moved four dopants' energies at one contact by up to 0.07 eV from the semiconductor's interior and 0.13 eV from the metal's.", "limits": "This is one ordered interface at 0 K, with one dopant atom in each cell. It has no steps, dislocations, vacancies, clusters or second phases, which can dominate a real sample, and nothing tests whether so much of the dopant would dissolve.", "interface": "Calculated figures here are r²SCAN's, unless another method is named. C54-TiSi₂ (space group Fddd, with a = 8.23, b = 4.78 and c = 8.52 Å before straining) is laid with its (010) face on Si(001), and its [1 0 0] direction along the semiconductor's [3 1 0]. The semiconductor has r²SCAN's own lattice, and the contact is strained to fit it, by +4.6% along that direction and +1.0% across it. That leaves it under a mean tension of 5.6 GPa, which a relaxed film lacks. That stress lowers a dopant's energy inside the contact by about 0.17 eV for each 5 Å³ that it adds, and does the opposite for one that shrinks the crystal. This orientation was picked because it fits a small cell, and needn't be the one in which a real film grows. The Si ends in a plane of 5 Si, with 1 bond between those atoms. The next plane has 1 Ti, and the one over it 4 Si and 2 Ti. The bonds from the semiconductor to the contact, up to 1.2 times the sum of the covalent radii, are 18 Si–Ti of 2.52 to 3.15 Å and 6 Si–Si of 2.41 to 2.45 Å. The slab has 29 Å of the semiconductor under 17 Å of the contact. The contact's far face is held on the strained crystal's sites, and is bare. The clean slab is calculated without spin, though r²SCAN would give that face moments of up to 0.5 μB an atom. Hydrogen closes every bond of the semiconductor's far face. The learned potential PET-MAD searched over where each crystal ends and how the two lie, with single atoms of Ti and Si added or removed, and r²SCAN relaxed 10 of its lowest structures. The lowest of those was taken. Short anneals with that potential then found no lower arrangement of the same atoms. The search may have missed a lower structure, and kept only abrupt ones, so any mixing or further reaction of the two crystals is left out. The structure wasn't compared with a measured one.", "definitions": "The segregation energy is that of the cell with Se on the lowest site found at the interface, less that with it on the lowest found in one side's interior, both in place of Si. It is negative where the dopant prefers the interface, which reaches from about 3.4 Å under the boundary to 4.2 Å over it. The boundary is the height at which Si, below, meets C54-TiSi₂. The energies in sites count from that lowest site at the interface. Every cell is neutral and has one dopant, so in an interior too the dopants form a sheet. Its carriers can pass to the other side, 1 to 2 nm away, so that reference isn't a bulk crystal's at a set Fermi level. The shift is the doped cell's barrier for electrons less the clean cell's, from the electrostatic potential at the deep atoms of each side, so that it includes any band bending in the first 1 to 2 nm. The barrier for holes changes by as much the other way. A barrier lies between the Fermi level and a band edge of bulk Si, and is negative where the Fermi level is in that band. Se was also tried in place of Ti or as an interstitial, with DFT only where the potential put that near the lowest. Sites that replace different atoms are compared at the chemical potentials that the crystals Si and TiSi₂ set.", "warnings": ["In r²SCAN the fit leaves C54-TiSi₂ under a mean tension of 5.6 GPa, which can move a misfitting dopant's energy there by tenths of an eV from a relaxed film's."], "dopant_density_in_1e14_per_cm2": 1.35, "segregation_energy_eV": {"from the interior of Si": {"r2SCAN": -2.2, "HSE06": -2.38}, "from the interior of C54-TiSi₂": {"r2SCAN": -0.66, "HSE06": -0.71}}, "electron_barrier_shift_eV": {"r2SCAN": -0.03, "HSE06": -0.02}, "lowest_site_at_the_interface": {"relaxed_in": "r2SCAN", "place": "the second atomic layer of C54-TiSi₂", "sort": "in place of Si", "height_over_the_boundary_A": 1.0, "neighbours": "2 Si at 2.41 to 2.80 Å and 3 Ti at 2.55 to 2.80 Å", "replaces_atom": 139}, "partition_energy_eV": {"inside C54-TiSi₂ less inside Si": {"r2SCAN": -1.54, "HSE06": -1.67}}, "barriers_eV": {"r2SCAN": {"clean": {"for electrons": 0.27, "for holes": 0.51}, "doped": {"for electrons": 0.24, "for holes": 0.54}}, "HSE06": {"clean": {"for electrons": 0.38, "for holes": 0.77}, "doped": {"for electrons": 0.36, "for holes": 0.79}}}, "at_a_lower_density_in_r2SCAN": {"dopant_density_in_1e14_per_cm2": 0.67, "segregation_energy_eV": {"from the interior of Si": -2.25, "from the interior of C54-TiSi₂": -0.71}, "electron_barrier_shift_eV": 0.0, "neighbours_at_the_interface": "1 Si at 2.41 Å and 3 Ti at 2.55 to 2.79 Å"}, "sites": [{"relaxed_in": "r2SCAN", "place": "the interior of Si", "sort": "in place of Si", "height_over_the_boundary_A": -15.0, "neighbours": "4 Si at 2.54 to 2.55 Å", "replaces_atom": 53, "counts_as_the_interface": false, "energy_eV": {"r2SCAN": 2.2, "HSE06": 2.38}, "raises_the_upper_ends_levels_against_the_lowers_by_eV": {"r2SCAN": 0.26}}, {"relaxed_in": "r2SCAN", "place": "the seventh atomic layer of Si", "sort": "in place of Si", "height_over_the_boundary_A": -8.2, "neighbours": "4 Si at 2.52 to 2.55 Å", "replaces_atom": 67, "counts_as_the_interface": false, "energy_eV": {"r2SCAN": 2.16}, "raises_the_upper_ends_levels_against_the_lowers_by_eV": {"r2SCAN": 0.23}}, {"relaxed_in": "r2SCAN", "place": "the third atomic layer of Si", "sort": "in place of Si", "height_over_the_boundary_A": -2.8, "neighbours": "2 Si at 2.37 Å and 1 Ti at 2.76 Å", "replaces_atom": 108, "largest_move_of_another_atom_A": 1.0, "counts_as_the_interface": true, "energy_eV": {"r2SCAN": 0.32, "HSE06": 0.26}, "electron_barrier_shift_eV": {"r2SCAN": -0.18, "HSE06": -0.2}}, {"relaxed_in": "r2SCAN", "place": "the second atomic layer of Si", "sort": "in place of Si", "height_over_the_boundary_A": -1.6, "neighbours": "4 Si at 2.36 to 2.99 Å and 1 Ti at 3.23 Å", "replaces_atom": 109, "largest_move_of_another_atom_A": 0.7, "counts_as_the_interface": true, "energy_eV": {"r2SCAN": 0.49}, "electron_barrier_shift_eV": {"r2SCAN": -0.14}}, {"relaxed_in": "r2SCAN", "place": "the first atomic layer of Si", "sort": "in place of Si", "height_over_the_boundary_A": 0.0, "neighbours": "1 Si at 2.33 Å and 3 Ti at 2.54 to 2.77 Å", "replaces_atom": 120, "moved_off_that_site_A": 0.5, "largest_move_of_another_atom_A": 0.6, "counts_as_the_interface": true, "energy_eV": {"r2SCAN": 0.04, "HSE06": 0.02}, "electron_barrier_shift_eV": {"r2SCAN": -0.06, "HSE06": -0.08}}, {"relaxed_in": "r2SCAN", "place": "the second atomic layer of C54-TiSi₂", "sort": "in place of Si", "height_over_the_boundary_A": 1.0, "neighbours": "2 Si at 2.41 to 2.80 Å and 3 Ti at 2.55 to 2.80 Å", "replaces_atom": 139, "counts_as_the_interface": true, "energy_eV": {"r2SCAN": 0.0, "HSE06": 0.0}, "electron_barrier_shift_eV": {"r2SCAN": -0.03, "HSE06": -0.02}}, {"relaxed_in": "r2SCAN", "place": "the interior of C54-TiSi₂", "sort": "in place of Si", "height_over_the_boundary_A": 7.2, "neighbours": "5 Ti at 2.54 to 2.93 Å and 3 Si at 2.64 to 2.84 Å", "replaces_atom": 180, "counts_as_the_interface": false, "energy_eV": {"r2SCAN": 0.76}}, {"relaxed_in": "r2SCAN", "place": "the interior of C54-TiSi₂", "sort": "in place of Si", "height_over_the_boundary_A": 9.6, "neighbours": "5 Ti at 2.56 to 2.90 Å and 3 Si at 2.69 to 2.86 Å", "replaces_atom": 159, "counts_as_the_interface": false, "energy_eV": {"r2SCAN": 0.66, "HSE06": 0.71}}], "change_in_an_electrons_potential_energy": {"about": "In r²SCAN, with the dopant on that lowest site: the median over the other atoms in slices of 4 Å, against the deep atoms of Si.", "height_over_the_boundary_A": [-29, -26, -22, -18, -14, -10, -6, -2, 2, 6, 10, 14, 17], "eV": [0.0, 0.0, 0.0, 0.0, 0.0, 0.0, 0.0, -0.01, 0.01, 0.01, 0.03, 0.03, 0.03]}, "structures": {"about": "Cartesian positions in Å, both relaxed in r²SCAN. The doped one has the lowest site at the interface, and began from PET-MAD's relaxed structure. Atoms count from 1.", "cell": [[3.8496, 7.6993, 0.0], [-7.6993, 3.8496, 0.0], [0.0, 0.0, 59.586]], "boundary_z": 36.43, "held_atoms": [1, 2, 9, 10, 17, 18, 25, 26, 33, 34, 41, 42, 43, 44, 45, 46, 47, 48, 49, 50, 173, 174, 175, 176, 177, 178, 200, 201, 202, 203, 204, 205], "clean": ["Si -3.531 3.839 7.873", "Si -3.879 5.763 9.159", "Si -1.948 1.913 10.519", "Si -1.911 3.838 11.879", "Si -3.836 11.537 13.239", "Si 0.011 1.913 14.600", "Si -1.914 9.612 15.961", "Si -5.763 3.837 17.322", "Si -3.531 7.689 7.875", "Si -3.879 9.614 9.160", "Si -1.949 5.763 10.519", "Si -1.911 7.688 11.878", "Si 0.014 3.838 13.239", "Si 0.011 5.762 14.600", "Si -5.763 5.762 15.961", "Si -5.763 7.687 17.322", "Si -7.380 3.839 7.875", "Si -0.028 1.913 9.161", "Si -1.948 9.613 10.519", "Si -5.760 3.838 11.879", "Si 0.014 7.687 13.239", "Si 0.011 9.612 14.600", "Si 1.936 5.762 15.961", "Si 1.936 7.686 17.322", "Si 0.321 3.838 7.875", "Si -0.029 5.763 9.159", "Si -5.798 5.763 10.520", "Si -5.761 7.688 11.879", "Si -3.836 3.838 13.240", "Si -3.839 5.763 14.600", "Si -1.914 1.912 15.961", "Si -1.913 3.837 17.321", "Si 0.317 7.688 7.872", "Si -0.027 9.613 9.159", "Si 1.900 5.764 10.519", "Si 1.938 7.688 11.879", "Si -3.836 7.688 13.239", "Si -3.838 9.612 14.600", "Si -1.914 5.762 15.961", "Si -1.913 7.687 17.322", "H -2.058 3.840 7.670", "H -4.098 3.837 6.500", "H -4.095 7.688 6.501", "H -2.058 7.689 7.674", "H -5.907 3.838 7.671", "H 3.602 7.690 6.502", "H -0.246 3.837 6.502", "H 1.794 3.838 7.672", "H 1.790 7.686 7.668", "H -0.251 7.690 6.500", "Si 0.012 7.686 18.684", "Si 0.012 9.612 20.044", "Si 1.936 5.760 21.405", "Si 1.936 7.684 22.766", "Si -3.835 7.686 24.127", "Si -3.837 9.610 25.489", "Si -1.905 5.751 26.850", "Si -1.908 7.671 28.208", "Si 0.021 3.839 29.586", "Si -3.837 3.837 18.683", "Si -3.837 5.761 20.044", "Si -1.913 1.911 21.406", "Si -1.912 3.836 22.767", "Si -3.840 11.534 24.127", "Si 0.008 1.909 25.487", "Si -1.916 9.605 26.854", "Si -5.755 3.841 28.201", "Si 0.012 7.683 29.579", "Si -3.838 7.686 18.683", "Si -3.838 9.611 20.044", "Si -1.913 5.761 21.406", "Si -1.911 7.687 22.766", "Si 0.015 3.834 24.127", "Si 0.018 5.758 25.489", "Si -5.761 5.760 26.838", "Si -5.768 7.680 28.202", "Si -3.844 3.828 29.583", "Si -3.838 11.536 18.683", "Si 0.012 1.912 20.044", "Si -1.912 9.611 21.405", "Si -5.764 3.837 22.766", "Si 0.012 7.685 24.130", "Si 0.008 9.612 25.489", "Si 1.941 5.765 26.854", "Si 1.934 7.698 28.210", "Si -3.843 7.651 29.551", "Si 0.011 3.836 18.683", "Si 0.012 5.761 20.044", "Si -5.762 5.761 21.404", "Si -5.760 7.684 22.766", "Si -3.839 3.836 24.126", "Si -3.831 5.761 25.487", "Si -1.919 1.918 26.850", "Si -1.911 3.834 28.227", "Si -7.679 3.871 29.552", "Si 0.011 5.763 30.950", "Si -5.757 5.755 32.384", "Si -5.655 7.774 33.661", "Si -3.944 3.662 35.020", "Si -4.582 5.644 36.228", "Si 0.014 9.603 30.949", "Si 1.999 5.780 32.226", "Si 2.007 7.657 33.621", "Si -3.801 7.712 35.158", "Si -3.839 9.612 36.748", "Si -3.857 5.744 30.957", "Si -1.898 1.907 32.310", "Si -1.922 3.835 33.662", "Si 3.833 7.658 35.160", "Si 0.685 2.072 36.230", "Si -3.834 9.611 30.833", "Si -1.931 5.760 32.307", "Si -1.978 7.708 33.617", "Si 0.112 4.029 34.951", "Si -0.353 5.997 36.362", "Si 0.034 1.926 30.965", "Si -1.970 9.592 32.232", "Si -5.851 3.742 33.677", "Si 0.014 7.683 34.804", "Si 0.394 9.356 36.374", "Ti -2.752 6.849 37.665", "Ti -5.762 5.777 38.760", "Si 1.625 6.012 37.725", "Si -0.051 3.373 38.125", "Si -2.544 2.439 38.929", "Si -1.269 5.300 38.936", "Ti -4.808 2.893 40.024", "Ti -3.836 9.631 41.186", "Si -0.351 2.052 40.127", "Si 2.253 7.442 40.070", "Si -0.561 6.504 41.273", "Si 0.587 8.920 41.274", "Ti -2.869 6.760 42.425", "Si 1.619 6.043 42.448", "Si 0.325 3.584 42.434", "Ti -1.080 0.867 37.678", "Ti 0.019 7.718 38.804", "Si -3.754 4.366 38.090", "Si -1.603 9.394 37.723", "Si -4.512 8.205 38.916", "Si -3.165 11.054 38.918", "Ti 0.992 4.835 40.039", "Ti -1.911 3.861 41.201", "Si -2.228 7.977 40.060", "Si -3.476 5.657 40.122", "Si -6.337 4.548 41.267", "Si -5.185 7.016 41.266", "Ti -0.953 0.960 42.428", "Si -4.145 4.136 42.434", "Si -1.593 9.377 42.445", "Ti -1.884 3.823 36.472", "Ti -5.761 5.784 43.600", "Si -2.524 2.618 43.611", "Si -1.297 5.104 43.611", "Ti -4.798 2.901 44.789", "Ti -3.836 9.634 45.983", "Si -0.323 2.212 44.799", "Si 2.271 7.431 44.808", "Si -0.603 6.457 45.992", "Si 0.631 8.962 45.993", "Ti -2.872 6.744 47.177", "Ti -5.760 5.784 48.353", "Si 1.600 6.068 47.183", "Si 0.354 3.576 47.178", "Si -2.526 2.635 48.361", "Si -1.295 5.084 48.361", "Ti -4.799 2.898 49.555", "Ti -3.835 9.633 50.735", "Si -0.326 2.189 49.562", "Si 2.277 7.450 49.563", "Si -0.602 6.476 50.767", "Si 0.631 8.942 50.768", "Ti -2.873 6.745 51.897", "Ti -5.760 5.783 53.086", "Si 1.596 6.060 51.897", "Si 0.357 3.582 51.898", "Si -2.529 2.619 53.086", "Si -1.290 5.097 53.085", "Ti 0.013 7.712 43.602", "Si -4.449 8.388 43.618", "Si -3.224 10.879 43.618", "Ti 0.976 4.818 44.790", "Ti -1.911 3.860 45.987", "Si -2.244 7.988 44.808", "Si -3.498 5.507 44.798", "Si -6.380 4.536 45.990", "Si -5.141 7.033 45.989", "Ti -0.950 0.975 47.177", "Ti 0.014 7.709 48.352", "Si -4.176 4.143 47.178", "Si -1.573 9.350 47.183", "Si -4.449 8.405 48.363", "Si -3.222 10.862 48.363", "Ti 0.977 4.819 49.555", "Ti -1.911 3.859 50.736", "Si -2.249 7.967 49.563", "Si -3.495 5.529 49.562", "Si -6.375 4.555 50.769", "Si -5.145 7.012 50.770", "Ti -0.948 0.971 51.897", "Ti 0.014 7.708 53.086", "Si -4.179 4.135 51.897", "Si -1.568 9.356 51.898", "Si -4.454 8.393 53.086", "Si -3.215 10.872 53.085"], "doped": ["Si -3.531 3.839 7.851", "Si -3.879 5.763 9.137", "Si -1.948 1.917 10.498", "Si -1.909 3.843 11.858", "Si -3.833 11.545 13.219", "Si 0.016 1.922 14.580", "Si -1.909 9.624 15.942", "Si -5.756 3.850 17.303", "Si -3.531 7.689 7.853", "Si -3.879 9.614 9.138", "Si -1.949 5.766 10.497", "Si -1.909 7.693 11.857", "Si 0.017 3.846 13.219", "Si 0.016 5.772 14.580", "Si -5.758 5.774 15.942", "Si -5.756 7.700 17.303", "Si -7.380 3.839 7.852", "Si -0.028 1.913 9.139", "Si -1.948 9.617 10.497", "Si -5.758 3.843 11.858", "Si 0.016 7.695 13.219", "Si 0.016 9.621 14.580", "Si 1.941 5.774 15.942", "Si 1.943 7.700 17.304", "Si 0.321 3.838 7.853", "Si -0.029 5.763 9.137", "Si -5.798 5.767 10.498", "Si -5.758 7.693 11.858", "Si -3.833 3.846 13.219", "Si -3.834 5.772 14.580", "Si -1.909 1.924 15.942", "Si -1.906 3.850 17.302", "Si 0.317 7.688 7.850", "Si -0.027 9.613 9.137", "Si 1.900 5.767 10.498", "Si 1.941 7.693 11.858", "Si -3.833 7.696 13.219", "Si -3.834 9.621 14.580", "Si -1.909 5.775 15.941", "Si -1.906 7.700 17.303", "H -2.058 3.840 7.648", "H -4.098 3.837 6.478", "H -4.095 7.688 6.479", "H -2.058 7.689 7.652", "H -5.907 3.838 7.649", "H 3.602 7.690 6.480", "H -0.246 3.837 6.480", "H 1.794 3.838 7.649", "H 1.790 7.686 7.645", "H -0.251 7.690 6.478", "Si 0.019 7.703 18.666", "Si 0.021 9.629 20.027", "Si 1.946 5.780 21.388", "Si 1.947 7.706 22.749", "Si -3.823 7.711 24.111", "Si -3.824 9.636 25.474", "Si -1.890 5.779 26.834", "Si -1.894 7.697 28.195", "Si 0.034 3.875 29.573", "Si -3.830 3.853 18.664", "Si -3.828 5.779 20.026", "Si -1.903 1.932 21.389", "Si -1.902 3.858 22.751", "Si -3.828 11.559 24.111", "Si 0.018 1.937 25.471", "Si -1.902 9.632 26.839", "Si -5.741 3.871 28.184", "Si 0.026 7.720 29.567", "Si -3.830 7.703 18.665", "Si -3.829 9.628 20.027", "Si -1.904 5.781 21.389", "Si -1.900 7.708 22.750", "Si 0.026 3.859 24.110", "Si 0.032 5.783 25.473", "Si -5.751 5.791 26.823", "Si -5.754 7.710 28.190", "Si -3.834 3.872 29.571", "Si -3.831 11.552 18.665", "Si 0.020 1.930 20.026", "Si -1.903 9.632 21.389", "Si -5.754 3.860 22.749", "Si 0.024 7.709 24.113", "Si 0.019 9.637 25.472", "Si 1.956 5.794 26.841", "Si 1.946 7.731 28.194", "Si -3.827 7.673 29.541", "Si 0.018 3.853 18.664", "Si 0.020 5.778 20.027", "Si -5.753 5.781 21.386", "Si -5.749 7.705 22.749", "Si -3.829 3.861 24.111", "Si -3.820 5.787 25.473", "Si -1.909 1.950 26.835", "Si -1.899 3.866 28.214", "Si -7.665 3.902 29.534", "Si 0.019 5.801 30.939", "Si -5.748 5.799 32.406", "Si -5.664 7.824 33.703", "Si -3.867 3.630 34.899", "Si -4.383 5.614 36.234", "Si 0.026 9.650 30.928", "Si 2.011 5.787 32.204", "Si 2.025 7.688 33.545", "Si -3.792 7.823 35.193", "Si -4.090 9.733 36.787", "Si -3.847 5.776 30.970", "Si -1.873 1.950 32.266", "Si -1.852 3.858 33.646", "Si 3.786 7.728 35.147", "Si 0.916 2.017 36.225", "Si -3.824 9.638 30.809", "Si -1.913 5.807 32.316", "Si -1.991 7.787 33.608", "Si 0.131 3.990 35.075", "Si -0.426 6.073 36.320", "Si 0.065 1.957 30.946", "Si -1.962 9.646 32.204", "Si -5.858 3.770 33.687", "Si 0.033 7.705 34.729", "Si 0.692 9.293 36.284", "Ti -2.710 6.900 37.663", "Ti -5.756 5.774 38.759", "Si 1.492 6.036 37.706", "Si -0.011 3.366 37.989", "Si -2.480 2.439 38.941", "Si -1.306 5.240 38.926", "Ti -4.842 2.819 39.966", "Ti -3.837 9.634 41.190", "Si -0.308 2.106 40.109", "Si 2.232 7.414 40.059", "Si -0.559 6.465 41.292", "Si 0.579 8.916 41.267", "Ti -2.878 6.742 42.435", "Si 1.620 6.033 42.451", "Si 0.314 3.568 42.439", "Ti -1.024 0.856 37.613", "Ti -0.024 7.686 38.851", "Si -3.721 4.379 38.191", "Se -1.410 9.321 37.468", "Si -4.482 8.279 38.911", "Si -3.278 11.002 38.955", "Ti 0.969 4.802 40.012", "Ti -1.916 3.845 41.198", "Si -2.261 7.914 40.144", "Si -3.485 5.662 40.174", "Si -6.328 4.526 41.255", "Si -5.199 7.023 41.269", "Ti -0.951 0.949 42.408", "Si -4.149 4.113 42.430", "Si -1.596 9.362 42.447", "Ti -1.986 3.952 36.482", "Ti -5.765 5.769 43.591", "Si -2.520 2.602 43.614", "Si -1.303 5.087 43.619", "Ti -4.802 2.886 44.785", "Ti -3.835 9.625 45.981", "Si -0.322 2.199 44.796", "Si 2.270 7.420 44.805", "Si -0.605 6.444 45.992", "Si 0.629 8.950 45.987", "Ti -2.874 6.736 47.176", "Ti -5.761 5.775 48.351", "Si 1.600 6.058 47.176", "Si 0.354 3.566 47.173", "Si -2.526 2.626 48.358", "Si -1.295 5.076 48.357", "Ti -4.800 2.894 49.553", "Ti -3.836 9.628 50.732", "Si -0.326 2.185 49.559", "Si 2.277 7.445 49.561", "Si -0.604 6.470 50.769", "Si 0.630 8.939 50.767", "Ti -2.873 6.745 51.897", "Ti -5.760 5.783 53.086", "Si 1.596 6.060 51.897", "Si 0.357 3.582 51.898", "Si -2.529 2.619 53.086", "Si -1.290 5.097 53.085", "Ti 0.015 7.697 43.599", "Si -4.451 8.376 43.623", "Si -3.227 10.875 43.618", "Ti 0.975 4.806 44.788", "Ti -1.912 3.846 45.984", "Si -2.244 7.975 44.808", "Si -3.507 5.490 44.799", "Si -6.377 4.527 45.986", "Si -5.144 7.022 45.987", "Ti -0.950 0.963 47.174", "Ti 0.015 7.700 48.349", "Si -4.177 4.133 47.172", "Si -1.571 9.344 47.181", "Si -4.452 8.396 48.358", "Si -3.222 10.856 48.359", "Ti 0.977 4.816 49.552", "Ti -1.911 3.854 50.733", "Si -2.250 7.962 49.561", "Si -3.497 5.520 49.559", "Si -6.376 4.552 50.770", "Si -5.145 7.010 50.768", "Ti -0.948 0.971 51.897", "Ti 0.014 7.708 53.086", "Si -4.179 4.135 51.897", "Si -1.568 9.356 51.898", "Si -4.454 8.393 53.086", "Si -3.215 10.872 53.085"]}, "run_times": ["r²SCAN relaxation in our DFT code, 28 runs (205 atoms): 266 to 759 s each on 16 vCPUs (AMD EPYC).", "search of the dopant's sites with the learned potential PET-MAD (205 atoms): 1,380 s on 16 vCPUs (AMD EPYC).", "r²SCAN single point in our DFT code, 24 runs (2 to 205 atoms): 3 to 681 s each on 16 vCPUs (AMD EPYC).", "run in our DFT code that needed a larger machine, 2 runs (205 atoms): 598 to 641 s each on 16 vCPUs (AMD EPYC).", "r²SCAN single point in our DFT code, 6 runs (205 to 410 atoms): 261 to 910 s each on 32 vCPUs (AMD EPYC).", "HSE06 single point in our DFT code, 12 runs (205 atoms): 210 to 663 s each on 32 vCPUs (AMD EPYC).", "HSE06 single point in our DFT code, 3 runs (205 atoms): 6,410 to 11,302 s each on 60 vCPUs (AMD EPYC, Intel Xeon).", "r²SCAN relaxation in our DFT code, 4 runs (410 atoms): 339 to 686 s each on 32 vCPUs (AMD EPYC).", "r²SCAN band edges of a bulk crystal in our DFT code, 2 runs (2 atoms): 5 s each on 16 vCPUs (AMD EPYC).", "HSE06 band edges of a bulk crystal in our DFT code (2 atoms): 7 s on 16 vCPUs (AMD EPYC)."]}